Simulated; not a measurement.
{"formula": "Fe13Ni3", "space_group": "Amm2", "property": "Bader charges", "method": {"name": "r²SCAN, with Bader's analysis of the density", "program": "our DFT code", "known_error": "In our tests on over 100 crystals, our DFT code's and VASP's mean charges of an element differed by 0.01 e in the median, and by about 0.3 e at most, in perchlorates, where our DFT code's match a calculation with all the electrons."}, "notes": ["Sites are numbered by element in the order of the structure's list, and are given only where an element's atoms differ by 0.05 e or more.", "A Bader charge is not an oxidation state: in a salt it's usually smaller, and in an alloy it also counts how the atoms share the space.", "Our own script averages the atoms' charges, and gives any maximum of the density on a bond between two like atoms of a non-metal or metalloid to those atoms.", "Electrons between the atoms, as in an electride, count as an atom's unless the density has a maximum there.", "The remaining notes are on the crystal's structure and ground state.", "r²SCAN puts the magnetic metals Cr, Fe and Co too low in energy beside many of their compounds, so one that has been made can seem unstable, most of all where that element is among its competing phases.", "r²SCAN can give a metal moments that are too large, or that the real one lacks, and can choose the wrong order."], "structure": {"cell": {"a": 5.683, "b": 8.089, "c": 8.079}, "sites": [["Fe", "2a", 0, 0, 0], ["Fe", "2a", 0, 0, 0.4977], ["Fe", "2b", 0.5, 0, 0.5], ["Fe", "4c", 0.2506, 0, 0.7492], ["Fe", "4d", 0, 0.2482, 0.7494], ["Fe", "4e", 0.5, 0.2462, 0.2493], ["Fe", "8f", 0.2506, 0.2489, 0.9998], ["Ni", "2b", 0.5, 0, 0.9949], ["Ni", "4c", 0.2468, 0, 0.2507]], "relaxed_in": "r²SCAN", "starting_structure": "a calculated one from the Alexandria database"}, "values": {"mean_charges_e": {"Fe": 0.08, "Ni": -0.36}, "charges_of_unlike_sites_e": {"Fe1": 0.11, "Fe2": 0.1, "Fe3": 0.11, "Fe4": 0.04, "Fe5": 0.1, "Fe6": 0.12, "Fe7": 0.06}, "mean_basin_volumes_Å3": {"Fe": 11.5, "Ni": 12.2}}, "ground_state": {"method": "r²SCAN", "program": "our DFT code", "energy_above_hull_meV_per_atom": 15, "magnetic_order": "ferromagnetic"}, "run_times": {"this_property": ["Our DFT code, r²SCAN single point with Bader charges (16 atoms, 432 k-points, spin-polarised): 2.4 min on 16 vCPUs (AMD EPYC)."]}}